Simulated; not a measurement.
{"formula": "RbNa2GaI4", "space_group": "P2/m", "property": "effective masses", "method": {"name": "r²SCAN+rVV10 without spin–orbit coupling or phonons, as the bare bands' conductivity masses, averaged over each edge's carriers at 300 K", "program": "The DFT code and BoltzTraP2 26.3.1", "known_error": "In our tests against HSE06 with spin–orbit coupling, r²SCAN's mean masses were 8% off for the electrons of 12 semiconductors and 13% off for the holes of nine, which were mostly too light."}, "notes": ["A carrier's mass is the harmonic mean over directions.", "The distance to the next band is the least at one k-point, among the states within 0.1 eV of the edge.", "Spin–orbit coupling on its heavy atoms can change the masses markedly.", "Coordinates of k are in the reciprocal axes of the conventional cell.", "The remaining notes are on the crystal's structure and ground state.", "The gap of a halide in r²SCAN+rVV10 is typically 25 to 35% too narrow, by our tests."], "values": {"electron_mass_mₑ": 0.56, "electron_masses_by_direction_mₑ": {"along b": 0.4, "along c": 0.41, "normal to the bc plane": 2.5}, "electron_density_of_states_mass_mₑ": 0.73, "effective_density_of_conduction_states_at_300_K_per_cm3": 1.6e+19, "conduction_bottom_at": "zone-boundary point k = (0.5, 0, 0)", "distance_to_the_next_conduction_band_eV": 0.7, "hole_mass_mₑ": 1.5, "hole_masses_by_direction_mₑ": {"normal to the ab plane": 0.75, "along b": 2.1, "along a": 4.5}, "hole_density_of_states_mass_mₑ": 3.9, "effective_density_of_valence_states_at_300_K_per_cm3": 2e+20, "valence_top_at": "near k = (0.21, 0.07, 0.43)", "distance_to_the_next_valence_band_eV": 0.68}, "structure": {"cell": {"a": 8.121, "b": 4.673, "c": 8.285, "beta": 108.92}, "sites": [["Rb", "1a", 0, 0, 0], ["Na", "1f", 0, 0.5, 0.5], ["Na", "1g", 0.5, 0, 0.5], ["Ga", "1e", 0.5, 0.5, 0], ["I", "2m", 0.2574, 0, 0.7326], ["I", "2n", 0.272, 0.5, 0.2777]], "relaxed_in": "r²SCAN+rVV10", "starting_structure": "a calculated one from the Alexandria database"}, "ground_state": {"method": "r²SCAN+rVV10", "program": "dft", "energy_above_hull_meV_per_atom": 79, "magnetic_order": "none"}, "run_times": {"this_property": ["r²SCAN+rVV10 single point with band energies, 2 runs (8 atoms, 32 k-points): 12 s (bands at 1 k-point) and 18 s (bands at 52 k-points) on 4 vCPUs (Intel Xeon).", "r²SCAN+rVV10 single point with band energies, 5 runs (8 atoms, 32 k-points): from 9 s (bands at 280 k-points) to 17 s (bands at 256 k-points) on 16 vCPUs (Intel Xeon), summing to 65 s.", "BoltzTraP2, band interpolation and Boltzmann transport (8 atoms, 3 bands, 806 irreducible k-points): 22 s on 4 vCPUs (AMD EPYC).", "Together these used 21 vCPU-minutes."]}}